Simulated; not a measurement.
{"formula": "Sc2(SO4)3", "space_group": "R-3c", "property": "surface energy and band edges", "of": {"face": "(0 0 0 1)", "termination": "Sc, with 3 O at 0.18 Å beneath it as cut"}, "method": {"name": "r²SCAN on a slab, with HSE06 for the band edges that are marked so", "program": "dft", "known_error": "In our tests on ten faces, ionisation energies were on average 0.4 eV off in HSE06 and 0.8 in r²SCAN, and up to 1.1 and 1.7 too low (MgO), and seven faces' affinities 0.3 and 0.4 eV off on average, and up to 0.9 and 1.2; the surface energy is untested."}, "notes": ["The band edges are the crystal's own, and leave out the face's states in the gap.", "The cut breaks 9.0 Sc–O (2.08 Å) bonds per nm², for the two new faces together.", "The slab is bare and stoichiometric. A learned potential (PET-OMat) chose its cut and starting positions, from which r²SCAN relaxed it, with its middle held. A reconstruction may have been missed.", "The remaining notes are on the crystal's structure and ground state.", "The gap in r²SCAN is typically 20 to 30% too narrow, by our tests."], "structure": {"cell": {"a": 8.791, "c": 22.628}, "sites": [["Sc", "12c", 0, 0, 0.1438], ["S", "18e", 0.2865, 0, 0.25], ["O", "36f", 0.0284, 0.206, 0.9084], ["O", "36f", 0.0286, 0.2055, 0.1974]], "relaxed_in": "r²SCAN", "starting_structure": "a measured one from the Crystallography Open Database", "slab": {"atoms": 102, "thickness_A": 22.6, "surface_cell": {"a": 8.79, "b": 8.79, "gamma": 120.0}}}, "values": {"surface_energy_J_per_m2": 0.95, "ionisation_energy_eV": 7.84, "electron_affinity_eV": 2.78, "ionisation_energy_hse06_eV": 8.73, "electron_affinity_hse06_eV": 2.18, "gap_at_face_eV": 3.5, "filled_surface_states_above_valence_top_eV": 0.22, "empty_surface_states_below_conduction_bottom_eV": 1.33, "tensile_surface_stress_averaged_over_directions_N_per_m": 0.1, "outer_atoms_move_out_from_slab_middle_A": {"Sc": -0.73}}, "ground_state": {"method": "r²SCAN", "program": "dft", "energy_above_hull_meV_per_atom": 0, "magnetic_order": "none"}, "run_times": {"this_property": ["The learned potential PET-OMat, first guess at the structure, which DFT may not use (34 atoms): 15 s on 4 vCPUs (AMD EPYC).", "The learned potential PET-OMat, screening and relaxations of candidate slabs, 4 runs: from 2.3 min (at most 128 atoms, 1 face) to 13 min (at most 128 atoms, 8 faces) on 16 vCPUs, summing to 31 min.", "r²SCAN relaxation in a fixed cell, 6 runs (4 k-points, cell with vacuum): from 29 s (68 atoms, 9 steps) to 1.8 min (170 atoms, 7 steps) on 16 vCPUs (AMD EPYC), summing to 5.4 min.", "r²SCAN single point, 9 runs (cell with vacuum): from 10 s (68 atoms, 4 k-points) to 62 s (170 atoms, 6 k-points) on 16 vCPUs (AMD EPYC), summing to 4.0 min.", "r²SCAN single point, 3 runs (34 atoms, 36 k-points): 29 to 37 s each on 4 vCPUs (AMD EPYC), summing to 98 s.", "r²SCAN single point with band energies, 3 runs (cell with vacuum): from 38 s (102 atoms, 9 k-points, bands at 8 k-points) to 2.6 min (170 atoms, 6 k-points, bands at 14 k-points) on 16 vCPUs (AMD EPYC), summing to 4.2 min.", "r²SCAN single point with band energies (34 atoms, 16 k-points, bands at 1 k-point): 11 s on 4 vCPUs (AMD EPYC).", "HSE06 single point with band energies (34 atoms, 16 k-points, bands at 2 k-points): 29 s on 16 vCPUs (AMD EPYC).", "HSE06 single point, 3 runs (cell with vacuum): from 54 s (68 atoms, 4 k-points) to 1.7 min (102 atoms, 2 k-points) on 16 vCPUs (AMD EPYC), summing to 3.9 min.", "Together these used 13 vCPU-hours.", "These runs were for 3 cuts of its faces together."]}}